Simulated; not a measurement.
{"formula": "Cs2Ag3CeF12", "space_group": "C2", "property": "altermagnetism and spin splitting", "method": {"name": "r²SCAN", "program": "dft", "known_error": "Its classing of a given order agreed with a second analysis for all 137 antiferromagnets in our tests, so it is as sure as the calculated order and structure."}, "notes": ["The remaining notes are on the crystal's structure and ground state.", "r²SCAN can choose the wrong magnetic order, or give one to a crystal that really has none."], "caution": "The crystal's structure or ground state is in some doubt; see the notes after the results.", "structure": {"cell": {"a": 13.053, "b": 7.751, "c": 8.478, "beta": 120.57}, "sites": [["Cs", "4c", 0.1128, 0, 0.3083], ["Ag", "2a", 0, 0.5354, 0], ["Ag", "4c", 0.2473, 0.2977, 0.0054], ["Ce", "2b", 0, 0.5749, 0.5], ["F", "4c", 0.0893, 0.5905, 0.3441], ["F", "4c", 0.1139, 0.7869, 0.657], ["F", "4c", 0.1211, 0.7322, 0.0533], ["F", "4c", 0.1243, 0.3364, 0.0921], ["F", "4c", 0.1303, 0.3851, 0.6743], ["F", "4c", 0.1807, 0.0466, 0.9546]], "relaxed_in": "r²SCAN", "starting_structure": "a calculated one from the Alexandria database"}, "values": {"is_altermagnet": false, "largest_spin_moment_within_a_sphere_μB": 0.49}, "ground_state": {"method": "r²SCAN", "program": "dft", "energy_above_hull_meV_per_atom": 62, "magnetic_order": "antiferromagnetic"}, "notes_on_the_results": {"notes": ["In the calculated order, spins are parallel out to 3.70 Å, and opposed in all of the Ag2–Ag2 pairs at 3.88 Å and in all of the Ag1–Ag2 pairs at 3.89 Å. An element's sites are numbered as they come in the structure. The real crystal's pattern can be another.", "It isn't an altermagnet, since a translation takes one spin's atoms to the other's, which makes the two spins' bands the same at every k-point. None of the orders that were searched is one.", "The remaining notes are on the crystal's structure and ground state.", "The crystal's relaxation began in space group R-3m with 18 atoms in the primitive cell, and didn't keep that symmetry.", "Without a U, the gap in r²SCAN of a compound with moments on an open d shell can be several times too narrow."]}}